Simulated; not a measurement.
{"formula": "LaRhBi", "space_group": "P-62m", "property": "electric field gradients and quadrupole couplings", "method": {"name": "r²SCAN", "program": "dft", "known_error": "In our tests on 74 crystals, 83 quadrupole couplings of various elements lay typically 10% from the measured ones, and within 25% four times in five, though small ones can be far off."}, "notes": ["The gradients are for atoms at rest. Vzz is the tensor's principal value of largest size. A coupling is the size of eQVzz/h, for the isotope's tabulated quadrupole moment Q (Stone, IAEA, INDC(NDS)-0833, 2021, and for Bi arXiv:2503.19488). A site's number counts its element's sites in the structure's order. The gradients are calculated with harder PAW data than usual, which can change the gradients at elements other than Bi by about a tenth.", "Spin–orbit coupling is left out, which can move the gradients at and beside Bi. In our tests it moved some heavy elements' by next to nothing, and Bi's in Bi₂Se₃ by over half."], "caution": "Some of these results are doubtful; see the notes after them.", "values": {"sites": {"La": {"Vzz_1e21_V_per_m2": -2.33, "asymmetry": 0.46, "isotope": "139La", "quadrupole_coupling_size_MHz": 11.6, "highest_NQR_line_MHz": 2.43}, "Rh1": {"Vzz_1e21_V_per_m2": 5.19, "asymmetry": 0.0}, "Rh2": {"Vzz_1e21_V_per_m2": 14.4, "asymmetry": 0.0}, "Bi": {"Vzz_1e21_V_per_m2": 26.2, "asymmetry": 0.34, "Vzz_axis": "at right angles to c", "isotope": "209Bi", "quadrupole_coupling_size_MHz": 267, "highest_NQR_line_MHz": 44.1}}}, "structure": {"cell": {"a": 7.787, "c": 4.178}, "sites": [["La", "3f", 0.4062, 0, 0], ["Rh", "1a", 0, 0, 0], ["Rh", "2d", "1/3", "2/3", 0.5], ["Bi", "3g", 0.7405, 0, 0.5]], "relaxed_in": "r²SCAN", "starting_structure": "a calculated one from the Open Quantum Materials Database"}, "ground_state": {"method": "r²SCAN", "program": "dft", "energy_above_hull_meV_per_atom": 29, "magnetic_order": "none"}, "notes_on_the_results": {"notes": ["By Löwdin's projections, Bi's p orbital along the axis of Vzz holds 1.06 electrons, and the two across it 1.18 each on average. These counts move charge from anions to cations, so they compare only between sites with like neighbours, and to about 0.03 electron. In our tests an imbalance of under 0.2 electron followed the gradient poorly.", "At La, Rh1 and Rh2, a coarser mesh of k-points may change the gradient by up to a quarter, or by 0.04 × 10²¹ V/m² where it is small."]}, "run_times": {"this_property": ["r²SCAN single point with electric field gradients (9 atoms, 2,420 k-points, 800 eV cutoff): 95 s on 16 vCPUs (AMD EPYC).", "r²SCAN single point with electric field gradients (9 atoms, 960 k-points, 800 eV cutoff): 2.1 min on 4 vCPUs (AMD EPYC).", "r²SCAN single point (9 atoms, 588 k-points): 39 s on 4 vCPUs (AMD EPYC).", "Together these used 36 vCPU-minutes."]}}